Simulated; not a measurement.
{"formula": "DyAl3", "space_group": "R-3m", "property": "relaxed structure and formation energy", "method": {"name": "r²SCAN", "program": "our DFT code", "known_error": "On compounds of trivalent lanthanides with 4f in the core in our tests, it missed measured volumes by 1.5% and five formation enthalpies by 0.1 eV per atom on average. Its competing phases and elements may have used one too. Put on one zero, their energies agreed within 0.13 meV per atom in nine of ten, but about one magnetic run in fifty ended in another state."}, "notes": ["A learned potential took the relaxation's first steps, and DFT finished it. No distortion of lower symmetry was looked for, except any that an order of spins or orbitals brings, so the crystal may be unstable against one.", "The hull is built from a list of measured and predicted phases of these elements, in the same method. Most of those were relaxed by a learned potential and then loosely by DFT, which in a few left the potential's cell as it was.", "The states at the Fermi level are averaged over about 0.1 eV.", "A label such as Dy1 counts that element's sites, in the structure's order.", "The formation energy is relative to hcp Dy (taken without spin, though weak 5d moments would lower it by about 20 meV per atom) and fcc Al.", "The relaxed crystal is itself among the listed phases, one from the Materials Project.", "Dy is calculated as trivalent, with its 4f electrons held in the core, so their moment and levels are left out. Its PAW file is pslibrary's, regenerated with an added f projector that was set by agreement with VASP.", "Holding 4f in the core leaves false steps in formation energy from one lanthanide to the next. The energy above the hull mostly cancels these steps. A frozen 4f shell overstates the lanthanides' contraction. In our r²SCAN tests against measured cells, insulators' volumes were typically 2% too large with Pr or Nd and 1 to 2% too small with Dy to Tm, against 0.5% too large with Y, La or Lu."], "values": {"formation_energy_eV_per_atom": -0.474, "energy_above_hull_meV_per_atom": 0, "band_gap_eV": 0.0, "states_at_fermi_level_per_eV_per_atom": 0.29, "unenhanced_sommerfeld_coefficient_mJ_per_K2_per_mol_of_atoms": 0.69, "density_g_per_cm3": 5.27, "volume_Å3_per_atom": 19.17, "magnetic_order_without_4f_moments": "none", "dimensions_of_bonding": 3, "is_polar": false, "nearest_neighbours_Å": {"Al–Al": 2.71, "Dy–Al": 3.01}, "neighbours": {"Dy1": "12 Al (6 at 3.06 and 6 at 3.08 Å) [cuboctahedron]", "Dy2": "12 Al (3 at 3.01, 3 at 3.02 and 6 at 3.09 Å) [anticuboctahedron]", "Al1": "8 Al (4 at 2.86 and 4 at 3.08 Å) and 4 Dy (2 at 3.01 and 2 at 3.08 Å) [cuboctahedron]", "Al2": "6 Al (2 at 2.71, 2 at 2.84 and 2 at 2.86 Å) and 4 Dy (1 at 3.02, 1 at 3.06 and 2 at 3.09 Å)"}, "lowest_mixture_of_other_formulas": [{"formula": "DyAl4", "space_group": "Imma", "share_of_atoms": 0.625, "formation_energy_eV_per_atom": -0.37, "structure_is_by_analogy": true}, {"formula": "DyAl2", "space_group": "Fd-3m", "share_of_atoms": 0.375, "formation_energy_eV_per_atom": -0.591, "structure_is_from": "the Materials Project"}], "energy_above_that_mixture_meV_per_atom": -21}, "measured": ["Measured on DyAl3 (phase not stated): density 5.267 g/cm³ (X-ray density)."], "structure": {"cell": {"a": 6.154, "c": 21.04}, "sites": [["Dy", "3a", 0, 0, 0], ["Dy", "6c", 0, 0, 0.218], ["Al", "9e", 0.5, 0, 0], ["Al", "18h", 0.1468, 0.8532, 0.5564]], "relaxed_in": "r²SCAN", "before_relaxation": {"source": "a calculated one from the Materials Project", "space_group": "R-3m", "cell": {"a": 6.169, "c": 20.971}, "sites": [["Dy", "3a", 0, 0, 0], ["Dy", "6c", 0, 0, 0.2176], ["Al", "9e", 0.5, 0, 0], ["Al", "18h", 0.1457, 0.8543, 0.5562]]}}, "notes_on_the_results": {"notes": ["Another structure of this formula, one from the Materials Project in space group P6_3/mmc, lies 4 meV per atom below the crystal, which counts as a tie, and has nearly the same volume.", "No moments survive from a start with parallel spins.", "Its electrons could fill whole bands, but these overlap the next by at least 1.64 eV."]}, "run_times": {"relaxation_and_ground_state": ["The learned potential PET-OMat, first guess at the structure, which DFT may not use (12 atoms): 9 s on 4 vCPUs (AMD EPYC).", "Our DFT code, r²SCAN single point, 4 runs (12 atoms): from 10 s (196 k-points, light settings) to 15 s (448 k-points) on 4 vCPUs (AMD EPYC), summing to 52 s.", "Our DFT code, r²SCAN relaxation (12 atoms, 196 k-points, 5 steps): 8 s on 16 vCPUs (AMD EPYC).", "Our DFT code, r²SCAN single point with band energies (12 atoms, 200 k-points, bands at 162 k-points): 9 s on 16 vCPUs (AMD EPYC).", "Together these used 8.6 vCPU-minutes."]}}